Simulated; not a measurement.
{"formula": "Sr2Ru7B8", "space_group": "P4_2/m", "property": "optical response and colour of a metal", "method": {"name": "r²SCAN", "program": "dft", "known_error": "In our tests on 21 metals, its reflectance near 633 nm missed the measured one by 4 percentage points in the median, but by 19 to 28 in copper, TiN and AuAl₂, and in an earlier test by 38 in VN."}, "notes": ["The spectrum is that of independent particles, without local fields or spin–orbit coupling. The free electrons' damping isn't calculated, but taken as 0.1 eV. The transitions between bands are smeared by 0.1 eV, and their lifetimes, which would smooth peaks and dips, are left out.", "A reflectance is a flat surface's at normal incidence, and the colour is that of its mirror reflection in daylight. They and ε are means over polarisations. The film is free-standing and has that mean ε, and the sunlight is AM1.5G. The sphere is far smaller than the wavelength, and a value for a range is a mean over photon energy.", "The lowest plasmon is taken as the first energy at which ε₁ rises through zero with an ε₂ under 2, or under 5 if that zero is sharp. The strongest peak of energy loss can lie far higher. Over 8 eV ε₁ often grazes zero, so the plasmon can be many eV wide, and another zero could have counted. Its energy hasn't been tested against measurement."], "structure": {"cell": {"a": 6.437, "c": 10.168}, "sites": [["Sr", "4j", 0.1091, 0.268, 0], ["Ru", "2e", 0, 0, 0.25], ["Ru", "4j", 0.4064, 0.7133, 0], ["Ru", "8k", 0.2062, 0.6049, 0.2565], ["B", "4h", 0.5, 0.5, 0.1587], ["B", "4i", 0, 0.5, 0.4115], ["B", "8k", 0.1029, 0.276, 0.3297]], "relaxed_in": "r²SCAN", "starting_structure": "a measured one from the Crystallography Open Database"}, "values": {"unscreened_plasma_energy_of_free_electrons_eV": 2.07, "least_unscreened_plasma_energy_over_polarisations_eV": 1.86, "polarisation_of_plasmon_and_onset": "along c", "lowest_plasmon_eV": 18.23, "interband_onset_eV": null, "reflectance_percent": {"450 nm": 45, "550 nm": 47, "633 nm": 48, "650 nm": 48}, "permittivity_at_633_nm": {"ε1": 11, "ε2": 20}, "interband_ε2": {"0.5 eV": 35, "0.75 eV": 18, "1 eV": 16, "1.25 eV": 17, "1.5 eV": 16, "2 eV": 20, "3 eV": 16, "5 eV": 9.2}, "colour_CIELAB": {"L*": 74, "a*": 0, "b*": 2, "C*": 2}, "sunlight_absorbed_by_an_opaque_piece_percent": 52, "daylight_through_a_10_nm_film_percent": 23, "width_of_hyperbolic_range_eV": 0.0, "absorption_of_a_small_sphere_in_water_um2_per_um3": {"400 to 700 nm": 11, "700 to 1350 nm": 4.9}, "mean_interband_ε2_from_800_to_2500_nm": 18}, "ground_state": {"method": "r²SCAN", "program": "dft", "energy_above_hull_meV_per_atom": 0, "magnetic_order": "none"}, "notes_on_the_results": {"notes": ["The free electrons' plasma energy is 2.07 eV (1.9 across c and 2.4 along c). The plasmon is given for light polarised along c, where the crystal conducts best. That polarisation's ε₁ first rises through zero at 1.11 eV, but with an ε₂ of 15 that is too damped to count as a plasmon. The lowest zero that is sharp, or has little loss, is the plasmon at 18.23 eV.", "Up to 8 eV, the mean ε₂ of the transitions between bands has a local peak of 20 at 2.0 eV. For light polarised along c, the ε₂ of the transitions between bands is already over 1 at 0.3 eV, the lowest energy that is looked at, so no onset is given. A clear window, in which it stays under 1 just above the plasmon, is looked for only where the plasmon lies under 5 eV.", "At 633 nm, depending on the polarisation, it reflects 51% across c and 42% along c, a contrast of 9 points.", "The absorption of a small sphere of it in water has no strong, clear peak between 0.5 and 5 eV, but rises to 49 μm² per μm³ by 5 eV. The sphere's plasmon needs ε₁ near −3.5 and a small ε₂.", "From 5.42 eV to 6.46 eV, ε₁ is negative for one polarisation and positive for another, and that is the widest of several such stretches. But to count as hyperbolic it has to be larger in size than ε₂ in both, and no such range is 0.05 eV wide. Within that stretch it comes nearest at 6.20 eV, where ε is −0.89 + 6.6i across c and 1.1 + 6.4i along c."]}, "run_times": {"this_property": ["r²SCAN single point with independent-particle optics (34 atoms, 150 k-points, 224 empty bands): 2.0 h on 16 vCPUs (AMD EPYC)."]}}